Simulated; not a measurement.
{"formula": "Hf7SiO16", "space_group": "P-1", "property": "relaxed structure and formation energy", "method": {"name": "r²SCAN", "program": "dft", "known_error": "On oxides and halides in our tests, it missed measured formation enthalpies by 0.07 eV per atom and volumes by 1% on average. Its competing phases and elements may have used any of our builds. Put on one zero, their energies agreed within 0.13 meV per atom in nine of ten, but about one magnetic run in fifty ended in another state."}, "notes": ["A learned potential took the relaxation's first steps, and DFT finished it. No distortion of lower symmetry was looked for, except any that an order of spins or orbitals brings, so the crystal may be unstable against one.", "The values with spin–orbit coupling rest on a further run, with no atom moved. All the others leave it out.", "The hull is built from a list of measured and predicted phases of these elements, in the same method. Most of those were relaxed by a learned potential and then loosely by DFT, which in a few left the potential's cell as it was.", "In our tests the cohesive energies of 22 transition metals missed by 0.4 eV per atom on average, and a compound carries its elements' errors in proportion.", "A label such as Hf1 counts that element's sites, in the structure's order.", "The formation energy is relative to hcp Hf, diamond Si and O₂ molecules.", "Our list of phases has no other structure of this formula, so none was compared.", "The gap in r²SCAN is typically 20 to 30% too narrow, by our tests."], "caution": "Some of these results are doubtful; see the notes after them.", "structure": {"cell": {"a": 6.778, "b": 7.879, "c": 10.13, "alpha": 91.28, "beta": 91.38, "gamma": 93.54}, "sites": [["Hf", "2i", -0.0001, 0.2681, 0.2424], ["Hf", "2i", 0.0047, 0.7237, 0.2646], ["Hf", "2i", 0.2452, 0.0355, 0.5164], ["Hf", "2i", 0.2501, 0.0372, 0.031], ["Hf", "2i", 0.255, 0.4814, 0.4837], ["Hf", "2i", 0.2563, 0.4997, 0.9712], ["Hf", "2i", 0.4882, 0.7804, 0.2237], ["Si", "2i", 0.4589, 0.7764, 0.7185], ["O", "2i", 0.0316, 0.9142, 0.8969], ["O", "2i", 0.0339, 0.9264, 0.3871], ["O", "2i", 0.0413, 0.4956, 0.6264], ["O", "2i", 0.0408, 0.4816, 0.1231], ["O", "2i", 0.1595, 0.2502, 0.4117], ["O", "2i", 0.2038, 0.2567, 0.895], ["O", "2i", 0.21, 0.8193, 0.1338], ["O", "2i", 0.2302, 0.8334, 0.6469], ["O", "2i", 0.2852, 0.6742, 0.3538], ["O", "2i", 0.2943, 0.254, 0.6405], ["O", "2i", 0.3035, 0.6758, 0.8326], ["O", "2i", 0.3225, 0.2264, 0.1828], ["O", "2i", 0.4518, 1.0078, 0.881], ["O", "2i", 0.4581, 0.0313, 0.3698], ["O", "2i", 0.4688, 0.5764, 0.1047], ["O", "2i", 0.4824, 0.6113, 0.6058]], "relaxed_in": "r²SCAN", "before_relaxation": {"source": "a calculated one from the Open Quantum Materials Database", "space_group": "P-1", "cell": {"a": 6.751, "b": 7.849, "c": 10.104, "alpha": 91.42, "beta": 91.31, "gamma": 93.37}, "sites": [["Hf", "2i", 0.0011, 0.2716, 0.2416], ["Hf", "2i", 0.0055, 0.7225, 0.2652], ["Hf", "2i", 0.2451, 0.0355, 0.5168], ["Hf", "2i", 0.2485, 0.0378, 0.0296], ["Hf", "2i", 0.257, 0.4807, 0.4839], ["Hf", "2i", 0.2572, 0.4949, 0.9721], ["Hf", "2i", 0.4888, 0.7857, 0.225], ["Si", "2i", 0.4582, 0.7796, 0.7237], ["O", "2i", 0.0323, 0.9106, 0.8991], ["O", "2i", 0.0343, 0.9249, 0.3883], ["O", "2i", 0.0394, 0.497, 0.6259], ["O", "2i", 0.0408, 0.4875, 0.1233], ["O", "2i", 0.1606, 0.2482, 0.4106], ["O", "2i", 0.2056, 0.2506, 0.8928], ["O", "2i", 0.2105, 0.8239, 0.1363], ["O", "2i", 0.2291, 0.8367, 0.6505], ["O", "2i", 0.2876, 0.6742, 0.354], ["O", "2i", 0.2942, 0.2571, 0.6396], ["O", "2i", 0.3013, 0.6705, 0.8339], ["O", "2i", 0.3186, 0.2328, 0.1794], ["O", "2i", 0.4508, 0.9953, 0.878], ["O", "2i", 0.4574, 0.0274, 0.369], ["O", "2i", 0.4686, 0.5816, 0.1033], ["O", "2i", 0.4818, 0.6129, 0.6065]]}}, "values": {"formation_energy_eV_per_atom": -3.617, "energy_above_hull_meV_per_atom": 97, "cohesive_energy_eV_per_atom": 7.56, "band_gap_eV": 4.99, "density_g_per_cm3": 9.44, "volume_Å3_per_atom": 11.24, "magnetic_order": "none", "formation_energy_with_spin_orbit_eV_per_atom": -3.613, "band_gap_with_spin_orbit_eV": 4.98, "dimensions_of_bonding": 3, "is_polar": false, "nearest_neighbours_Å": {"Si–O": 1.73, "Hf–O": 1.98}, "neighbours": {"Hf1, Hf2, Hf3, Hf4 and Hf5": "7 O at 1.99 to 2.44 Å [more O from 3.11 Å]", "Hf6": "6 O at 2.01 to 2.22 Å [distorted HfO₆ trigonal prism]", "Hf7": "7 O (5 at 1.98 to 2.12 and 2 at 2.46 Å)", "Si": "5 O at 1.73 to 1.84 Å [SiO₅ square pyramid; 1 more O at 2.43 Å]", "O1, O2, O7 and O9": "3 Hf at 1.99 to 2.19 Å", "O3": "4 Hf (2 at 2.08, 1 at 2.29 and 1 at 2.30 Å)", "O4, O6 and O10": "4 Hf at 2.03 to 2.46 Å", "O5 and O15": "3 Hf at 1.98 to 2.15 Å", "O8, O11, O12 and O16": "1 Si at 1.73 to 1.78 Å and 2 Hf at 2.01 to 2.32 Å", "O13": "3 Hf (1 at 2.02, 1 at 2.09 and 1 at 2.24 Å)", "O14": "1 Si at 1.84 Å and 3 Hf (1 at 2.10, 1 at 2.39 and 1 at 2.46 Å)"}, "shortest_distances_of_other_pairs_Å": {"Hf–Si": 3.14, "Hf–Hf": 3.31}, "lowest_mixture_of_other_formulas": [{"formula": "HfO2", "space_group": "P2_1/c", "share_of_atoms": 0.75, "formation_energy_eV_per_atom": -3.802, "structure_is_from": "the Materials Project"}, {"formula": "HfSiO4", "space_group": "I4_1/amd", "share_of_atoms": 0.25, "formation_energy_eV_per_atom": -3.451, "structure_is_from": "the Materials Project"}], "energy_above_that_mixture_meV_per_atom": 97}, "notes_on_the_results": {"notes": ["Through its 6 to 7 O, each Hf shares edges with 4 to 7 Hf and 0 to 1 Si, and corners with 3 to 5 Hf and 0 to 2 Si. Through its 5 O, Si shares edges with 2 Hf, and corners with 7 Hf.", "No moments survive from a start with parallel spins.", "Whether the band gap is direct is left open, since the calculated cell is nearly 2 copies of a smaller one, whose bands it folds together."]}, "run_times": {"relaxation_and_ground_state": ["The learned potential PET-MAD, first guess at the structure, which DFT may not use (48 atoms): 21 s on 4 vCPUs (AMD EPYC).", "r²SCAN single point, 3 runs (48 atoms): from 10 s (12 k-points) to 42 s (72 k-points) on 16 vCPUs (AMD EPYC), summing to 81 s.", "r²SCAN relaxation (48 atoms, 24 k-points, 6 steps): 17 s on 16 vCPUs (AMD EPYC).", "r²SCAN single point with band energies, 3 runs (48 atoms, 24 k-points): from 34 s (bands at 45 k-points) to 41 s (bands at 73 k-points) on 16 vCPUs (AMD EPYC), summing to 1.9 min.", "r²SCAN+SOC single point with band energies (48 atoms, 12 k-points, bands at 15 k-points): 78 s on 16 vCPUs (AMD EPYC).", "Together these used 79 vCPU-minutes."]}}